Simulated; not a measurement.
{"formula": "Nb14WFe", "space_group": "P4/mmm", "property": "Bader charges", "method": {"name": "r²SCAN, with Bader's analysis of the density", "program": "our DFT code", "known_error": "In our tests on over 100 crystals, our DFT code's and VASP's mean charges of an element differed by 0.01 e in the median, and by about 0.3 e at most, in perchlorates, where our DFT code's match a calculation with all the electrons."}, "notes": ["Sites are numbered by element in the order of the structure's list, and are given only where an element's atoms differ by 0.05 e or more.", "A Bader charge is not an oxidation state: in a salt it's usually smaller, and in an alloy it also counts how the atoms share the space.", "Our own script averages the atoms' charges, and gives any maximum of the density on a bond between two like atoms of a non-metal or metalloid to those atoms.", "Electrons between the atoms, as in an electride, count as an atom's unless the density has a maximum there.", "The values leave out spin–orbit coupling.", "The remaining notes are on the crystal's structure and ground state.", "r²SCAN puts the magnetic metals Cr, Fe and Co too low in energy beside many of their compounds, so one that has been made can seem unstable, most of all where that element is among its competing phases.", "r²SCAN can give a metal moments that are too large, or that the real one lacks, and can choose the wrong order."], "structure": {"cell": {"a": 6.528, "c": 6.551}, "sites": [["Nb", "1a", 0, 0, 0], ["Nb", "1c", 0.5, 0.5, 0], ["Nb", "2e", 0, 0.5, 0.5], ["Nb", "2f", 0, 0.5, 0], ["Nb", "8r", 0.2505, 0.2505, 0.2551], ["W", "1b", 0, 0, 0.5], ["Fe", "1d", 0.5, 0.5, 0.5]], "relaxed_in": "r²SCAN", "starting_structure": "a calculated one from the Alexandria database"}, "values": {"mean_charges_e": {"Nb": 0.12, "W": -0.99, "Fe": -0.71}, "charges_of_unlike_sites_e": {"Nb1": 0.05, "Nb2": -0.05, "Nb3": 0.07, "Nb4": 0.03, "Nb5": 0.19}, "mean_basin_volumes_Å3": {"Nb": 17.3, "W": 21.0, "Fe": 16.4}}, "ground_state": {"method": "r²SCAN", "program": "our DFT code", "energy_above_hull_meV_per_atom": 27, "magnetic_order": "ferromagnetic"}, "run_times": {"this_property": ["Our DFT code, r²SCAN single point with Bader charges (16 atoms, 768 k-points, spin-polarised): 93 s on 16 vCPUs (AMD EPYC)."]}}